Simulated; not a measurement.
{"formula": "Bi2Te3", "space_group": "R-3m", "property": "an insulator's quasiparticle gap, as photoemission measures it", "method": {"name": "G₀W₀, starting from the crystal as relaxed in r²SCAN+rVV10", "program": "dft", "settings": {"start": "r²SCAN"}, "as_run": ["G₀W₀ from r²SCAN, by the DFT code, on the structure that r²SCAN+rVV10 relaxed in the DFT code, with the screening's full dependence on frequency and without spin–orbit coupling or phonons."], "by_quantity": ["band gap, least direct gap: G₀W₀ from r²SCAN"], "in_general": "One step of many-body perturbation theory corrects a starting functional's band edges for screened exchange and correlation. Excitons, phonons and spin–orbit coupling, which usually lower absorption edges, are left out. Started from r²SCAN it averaged 0.1 eV above 24 simple solids' measured gaps, and started from HSE06 0.3, scattering by 0.2. From r²SCAN, shallow filled d levels left gaps too narrow, by 1.4 eV in CuCl and 0.5 in ZnO, probably partly because our basis is incomplete. The DFT code calculates the quasiparticle levels. Our own scripts extrapolate them in plane waves and k-points, interpolate the corrections onto the crystal's denser bands, and for heavy atoms may estimate spin–orbit coupling from its effect in r²SCAN."}, "notes": ["G₀W₀ from r²SCAN, by the DFT code, on the structure that r²SCAN+rVV10 relaxed in the DFT code, with the screening's full dependence on frequency and without spin–orbit coupling or phonons."], "caution": "Some of these results are doubtful; see the notes after them.", "structure": {"cell": {"a": 4.393, "c": 31.47}, "sites": [["Bi", "6c", 0, 0, 0.3982], ["Te", "3a", 0, 0, 0], ["Te", "6c", 0, 0, 0.2141]], "relaxed_in": "r²SCAN+rVV10", "starting_structure": "a measured one from the Crystallography Open Database"}, "values": {"band_gap_by_G₀W₀_from_r²SCAN_in_eV": 0.88, "least_direct_gap_by_G₀W₀_from_r²SCAN_in_eV": 0.88, "excess_of_the_least_direct_gap_over_the_band_gap_by_G₀W₀_from_r²SCAN_in_eV": 0}, "notes_on_the_results": {"notes": ["Band gap by G₀W₀: 0.88 eV, direct, at Γ.", "In r²SCAN without rVV10, G₀W₀'s two edge states lie 0.72 eV apart. With bare exact exchange in place of r²SCAN's exchange and correlation they would lie 4.4 eV apart, so screening takes back 3.5 eV. The quasiparticles' weights Z are 0.76 at the top and 0.78 at the bottom.", "Convergence: 100 k-points, with the screening and the empty bands cut off at 100 eV, give an unconverged 0.81 eV. Extrapolating the mesh, from 32 and 100 points, changes that by 0.00 eV. Extrapolating the basis, by runs with harder PAW files and cutoffs of up to 260 eV on a coarser mesh, and by a remainder that is fitted to higher cutoffs in small cells, changes it by +0.07 eV. The numerical error is about ±0.05 eV, mostly from the basis.", "Spin–orbit coupling on Bi and Te can narrow the gap by tenths of an eV or more where their p or d states form a band edge, above all a degenerate one. It leaves r²SCAN with a least direct gap of 0.18 eV, too narrow to rule out an inversion of the bands, so its effect isn't estimated."], "on_the_method": {"caveats": ["Spin–orbit coupling on Bi and Te can narrow the gap by tenths of an eV or more where their p or d states form a band edge, above all a degenerate one. It leaves r²SCAN with a least direct gap of 0.18 eV, too narrow to rule out an inversion of the bands, so its effect isn't estimated.", "The numerical error is about ±0.05 eV, mostly from the basis."], "uncertainty_of_the_calculation": {"band gap": "0.05 eV"}}}, "run_times": {"this_calculation": ["G₀W₀@r²SCAN quasiparticle energies with their ground state, 5 runs (5 atoms): from 11 s (4 k-points, 437 bands, 100 eV screening cutoff) to 5.5 min (4 k-points, 1,716 bands, 260 eV screening cutoff) on 4 vCPUs (Intel Xeon), summing to 9.2 min.", "G₀W₀@r²SCAN quasiparticle energies with their ground state (5 atoms, 100 k-points, 437 bands, 100 eV screening cutoff): 21 min on 16 vCPUs (Intel Xeon).", "r²SCAN+rVV10 single point with band energies (5 atoms, 144 k-points, bands at 16 k-points): 7 s on 4 vCPUs (Intel Xeon).", "r²SCAN single point, 2 runs (5 atoms): 3 s (64 k-points) and 7 s (338 k-points) on 4 vCPUs (Intel Xeon).", "r²SCAN single point with band energies, 4 runs (5 atoms): from 5 s (144 k-points, bands at 23 k-points) to 9 s (144 k-points, bands at 94 k-points) on 4 vCPUs (Intel Xeon), summing to 24 s.", "r²SCAN+SOC single point with band energies (5 atoms, 100 k-points, with a search for the band edges over many further k-points): 50 s on 16 vCPUs (Intel Xeon).", "r²SCAN+SOC single point with band energies (5 atoms, 100 k-points, bands at 8 k-points): 34 s on 4 vCPUs (Intel Xeon).", "Together these used 6.6 vCPU-hours."]}}